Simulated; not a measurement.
{"material": "amorphous SiO₂/largely crystalline HfO₂ with an oxide layer of 75% V and 25% Zr", "family": "dipole layers between amorphous silica and largely crystalline hafnia", "design": {"dopant": "Zr", "codopant": "V", "share": 75}, "added_cations_1e14_per_cm2": {"V": 5.44, "Zr": 1.81}, "method": "Learned potentials made this structure. NEP89 quenched the two films, and PET-MAD relaxed them, and then, with every mass set to 25 u, melted the middle of the stack at 5000 K, held it at 3200 K for 4.5 ps, cooled it to 1400 K in 9 ps and then to 100 K, and relaxed it. r²SCAN at 500 eV (PAW, Γ point, dipole correction) then relaxed it for up to 12 steps, towards 0.12 eV/Å. Atoms tagged 0 stayed where the potentials put them, and those tagged 2 moved as one body. The undoped stacks' and crystalline oxides' values were calculated beforehand in the DFT code, with the same PAW files. A threshold shift is the vacuum step of a blank, which is the same stack with a layer of HfO₂, less this stack's.", "check_against_measurements": "This method missed its check: for six elements, differences between mean shifts were 0.32 V off, where 0.25 was allowed and predicting no change gives 0.44. That supports a large change's direction, and not its size. The other quantities are unchecked. No measured shift was compared for V. No measured shift was compared for Zr.", "limits": "There is no silicon channel, gate metal or fixed charge, and the layer was put at the interface by hand. The potentials have no explicit long-range electrostatics. PET-MAD's energies favour large dipoles more than r²SCAN's do, so it probably exaggerates differences between layers. The slab's free faces can set its gap. The melt's height is fixed by an assumed volume for each oxide, which the added thickness mostly repeats.", "note": "This is one small glass. Its step scatters from glass to glass by 0.6 to 1.2 V, depending on the layer, so only the mean of many is a prediction. A state's shares are as the DFT code divides it among the atoms, and another division would give other shares.", "zero_of_the_shifts": "The blank only adds HfO₂ to HfO₂, which should shift nothing, yet its vacuum step lies 0.26 ± 0.05 V from that of the stack with no layer, for an unknown cause. So the zero of these shifts is unsure by about that much, and those from the blank were mostly more negative than the measured ones. This layer's mean shift is negative from the blank and positive from the stack with no layer, so the calculation doesn't show which way it moves a threshold.", "threshold_shift_of_all_cells_V": {"mean": -0.141, "standard_error": 0.065, "cells": 125, "mean_from_the_stack_with_no_layer": 0.126}, "left_out_of_the_mean_because": "the gap was under 0.2 eV", "r2SCAN": {"vacuum_step_hafnia_less_silica_eV": -2.143, "slab_gap_eV": 0.02, "highest_filled_state_shares": {"O": 0.96, "Si": 0.04, "Hf": 0.0, "V": 0.0, "Zr": 0.0}, "lowest_empty_state_shares": {"O": 0.24, "Si": 0.0, "Hf": 0.03, "V": 0.73, "Zr": 0.0}, "threshold_shift_V": 0.517, "largest_force_left_eV_per_angstrom": 0.079, "dopants": {"V": {"effective_coordination_number": 4.03, "oxygen_bond_angstrom": 1.733, "share_of_its_oxygens_on_Si": 0.17, "share_of_its_oxygens_on_Hf": 0.75}, "Zr": {"effective_coordination_number": 4.91, "oxygen_bond_angstrom": 2.076, "share_of_its_oxygens_on_Si": 0.27, "share_of_its_oxygens_on_Hf": 0.64}}, "Si_O_Si_bridges": 43, "oxygens_on_one_Si": 10, "O_O_bonds": 0}, "structure_from_the_learned_potentials": {"cell_angstrom": [10.5, 10.5, 30.0], "elements": "O O O Si O Si Si Si O O O O O O Si O Si Si O O O O O O Si O Si O O Si Si Si O Si O O O Si Si O O O O O O O O Si O O O Si O Si O O O O O O Si O Si O Si O Si O Si O Si O O O O O O O Hf O O O O O O Hf Hf Hf O Hf O Hf O O Hf O O O O O O O O O O Hf O O Hf O O O O Hf O Hf Hf O O O O Hf O Hf O O Hf O O O Hf Hf O O Hf Hf Hf Hf O Hf Hf O O Hf O V O O O Zr O O V O O Zr O O O O V O V O O O V O O O V", "tags": "101000111111111001111000110001010101111100111011101011100000001001110000112112112122122211111222121211211222112211112222212112211111212222212221111111111111111111111111111", "positions_angstrom": [[6.793, 7.749, 11.412], [4.009, 0.845, 5.898], [1.115, 8.836, 15.881], [4.506, 9.771, 6.013], [3.148, 3.468, 6.366], [2.521, 4.906, 6.962], [1.172, 2.607, 11.088], [9.063, 2.961, 9.344], [1.23, 8.746, 13.19], [9.218, 8.094, 12.415], [6.518, 3.948, 12.428], [8.613, 2.213, 12.685], [1.069, 3.975, 11.982], [7.737, 10.199, 12.288], [5.663, 1.525, 15.205], [4.399, 2.02, 8.258], [7.486, 9.611, 6.205], [3.922, 2.043, 9.82], [7.011, 3.266, 18.662], [3.785, 0.563, 10.546], [7.064, 1.324, 14.441], [7.993, 0.663, 6.064], [10.472, 0.589, 6.448], [8.596, 8.468, 5.79], [4.686, 9.832, 11.075], [5.182, 5.688, 10.956], [9.773, 7.464, 6.346], [3.448, 8.718, 5.302], [9.188, 4.302, 8.476], [4.254, 9.751, 14.116], [3.411, 1.947, 6.961], [8.051, 8.782, 11.5], [0.634, 7.739, 5.457], [7.976, 3.487, 11.898], [2.069, 1.305, 7.619], [2.955, 0.167, 14.236], [0.643, 6.393, 12.76], [8.234, 0.792, 13.408], [10.467, 4.891, 12.672], [7.812, 3.102, 10.344], [2.666, 6.396, 6.254], [0.243, 10.16, 8.844], [8.721, 8.951, 10.02], [2.469, 2.678, 10.15], [9.02, 4.751, 11.971], [9.349, 5.873, 6.274], [5.91, 9.857, 9.971], [0.299, 7.904, 12.141], [0.562, 8.063, 10.536], [8.902, 1.745, 8.342], [5.038, 2.973, 10.529], [9.834, 4.478, 6.987], [4.229, 8.248, 11.001], [5.155, 4.194, 11.556], [10.374, 2.63, 10.179], [1.863, 9.152, 7.142], [10.144, 7.732, 7.923], [6.03, 9.548, 5.432], [9.42, 3.087, 6.182], [0.948, 4.583, 7.136], [9.185, 1.55, 6.742], [3.348, 5.159, 8.319], [5.462, 7.218, 10.575], [7.209, 9.273, 7.768], [2.166, 7.961, 6.028], [4.665, 2.65, 14.609], [10.161, 8.695, 9.281], [3.833, 4.066, 12.509], [1.078, 0.036, 7.504], [4.611, 9.432, 7.611], [5.838, 8.989, 8.566], [5.655, 7.423, 8.954], [9.537, 2.497, 18.56], [1.979, 2.732, 14.172], [1.682, 4.261, 24.645], [1.473, 2.556, 19.611], [2.939, 2.696, 17.082], [4.121, 0.752, 24.695], [10.072, 9.919, 16.591], [6.396, 0.491, 18.777], [1.717, 2.515, 22.689], [5.323, 0.399, 21.034], [1.681, 0.761, 24.642], [6.934, 7.756, 24.646], [0.168, 0.736, 21.111], [5.559, 4.256, 23.172], [0.31, 4.258, 23.17], [8.227, 6.004, 24.27], [0.302, 4.295, 21.106], [0.958, 2.176, 17.608], [5.736, 8.254, 20.945], [1.244, 7.185, 17.946], [1.597, 6.053, 19.713], [4.124, 4.254, 24.696], [5.558, 0.754, 23.173], [9.372, 0.757, 24.698], [0.527, 6.452, 15.972], [1.719, 9.506, 22.688], [5.72, 1.993, 16.77], [9.374, 4.256, 24.696], [8.26, 0.648, 17.206], [7.644, 8.799, 18.927], [9.69, 2.509, 22.88], [0.471, 0.276, 18.327], [10.173, 8.461, 18.152], [8.225, 9.504, 24.271], [9.695, 9.509, 22.882], [4.442, 2.504, 22.882], [6.936, 9.821, 20.595], [10.031, 6.018, 18.469], [6.969, 6.007, 22.687], [9.693, 6.007, 22.876], [10.43, 7.83, 20.931], [8.418, 7.175, 17.738], [3.101, 7.669, 21.371], [3.05, 2.299, 20.806], [8.224, 2.506, 24.273], [4.444, 9.503, 22.88], [6.97, 9.501, 22.689], [6.933, 4.258, 24.643], [1.683, 7.755, 24.639], [6.599, 9.504, 17.335], [1.72, 6.003, 22.684], [3.975, 9.146, 20.329], [10.129, 4.496, 14.226], [4.444, 6.004, 22.88], [0.308, 0.76, 23.172], [7.732, 6.121, 19.518], [2.694, 0.254, 20.451], [3.168, 4.318, 21.193], [2.076, 7.42, 14.748], [10.0, 2.506, 20.499], [9.375, 7.754, 24.692], [4.211, 6.226, 19.601], [0.311, 7.755, 23.168], [5.562, 7.754, 23.173], [2.975, 6.003, 24.268], [2.974, 2.506, 24.271], [4.124, 7.753, 24.696], [9.877, 5.943, 20.451], [2.975, 9.503, 24.27], [6.967, 2.505, 22.69], [6.931, 0.755, 24.643], [4.641, 6.83, 17.765], [8.504, 5.552, 16.369], [10.04, 5.051, 15.856], [5.244, 10.38, 15.343], [9.515, 0.187, 14.217], [0.628, 1.124, 15.935], [1.108, 0.65, 13.906], [2.934, 6.993, 16.781], [4.826, 8.852, 18.388], [3.272, 3.745, 14.116], [8.27, 1.109, 20.208], [1.093, 1.316, 12.068], [0.806, 9.639, 20.009], [5.831, 4.351, 20.94], [6.41, 7.353, 17.058], [8.481, 4.032, 20.804], [4.97, 10.042, 12.682], [7.113, 4.498, 19.944], [4.333, 2.619, 19.265], [4.499, 3.054, 17.636], [0.298, 3.883, 16.776], [2.236, 8.576, 19.061], [3.873, 8.219, 14.43], [2.974, 6.0, 20.799], [4.804, 4.709, 17.425], [2.795, 5.31, 14.638], [8.349, 8.761, 16.365], [7.764, 1.615, 18.585]]}, "structure_after_r2SCAN": {"cell_angstrom": [10.5, 10.5, 30.0], "elements": "O O O Si O Si Si Si O O O O O O Si O Si Si O O O O O O Si O Si O O Si Si Si O Si O O O Si Si O O O O O O O O Si O O O Si O Si O O O O O O Si O Si O Si O Si O Si O Si O O O O O O O Hf O O O O O O Hf Hf Hf O Hf O Hf O O Hf O O O O O O O O O O Hf O O Hf O O O O Hf O Hf Hf O O O O Hf O Hf O O Hf O O O Hf Hf O O Hf Hf Hf Hf O Hf Hf O O Hf O V O O O Zr O O V O O Zr O O O O V O V O O O V O O O V", "tags": "101000111111111001111000110001010101111100111011101011100000001001110000112112112122122211111222121211211222112211112222212112211111212222212221111111111111111111111111111", "positions_angstrom": [[6.827, 7.758, 11.412], [4.009, 0.845, 5.898], [1.23, 8.82, 15.76], [4.506, 9.771, 6.013], [3.148, 3.468, 6.366], [2.521, 4.906, 6.962], [1.216, 2.622, 11.037], [9.084, 2.961, 9.33], [1.308, 8.758, 13.098], [9.27, 8.094, 12.392], [6.58, 3.962, 12.427], [8.707, 2.251, 12.657], [1.128, 3.985, 11.932], [7.822, 10.224, 12.196], [5.764, 1.497, 15.103], [4.399, 2.02, 8.258], [7.486, 9.611, 6.205], [3.965, 2.043, 9.819], [7.102, 3.24, 18.544], [3.813, 0.566, 10.55], [7.156, 1.283, 14.348], [7.993, 0.663, 6.064], [10.472, 0.589, 6.448], [8.596, 8.468, 5.79], [4.726, 9.838, 11.061], [5.253, 5.682, 10.936], [9.773, 7.464, 6.346], [3.448, 8.718, 5.302], [9.188, 4.302, 8.476], [4.344, 9.73, 14.061], [3.411, 1.947, 6.961], [8.1, 8.772, 11.472], [0.634, 7.739, 5.457], [8.039, 3.518, 11.885], [2.069, 1.305, 7.619], [3.043, 0.139, 14.168], [0.703, 6.4, 12.73], [8.335, 0.797, 13.316], [10.531, 4.897, 12.624], [7.852, 3.105, 10.347], [2.666, 6.396, 6.254], [0.243, 10.16, 8.844], [8.74, 8.908, 9.988], [2.528, 2.701, 10.132], [9.076, 4.792, 11.935], [9.349, 5.873, 6.274], [5.933, 9.866, 9.952], [0.346, 7.904, 12.093], [0.598, 8.046, 10.494], [8.902, 1.745, 8.342], [5.106, 2.942, 10.533], [9.834, 4.478, 6.987], [4.268, 8.253, 11.01], [5.228, 4.188, 11.528], [10.424, 2.652, 10.124], [1.863, 9.152, 7.142], [10.144, 7.732, 7.923], [6.03, 9.548, 5.432], [9.42, 3.087, 6.182], [0.948, 4.583, 7.136], [9.185, 1.55, 6.742], [3.348, 5.159, 8.319], [5.497, 7.22, 10.573], [7.209, 9.273, 7.768], [2.166, 7.961, 6.028], [4.75, 2.596, 14.5], [10.182, 8.687, 9.262], [3.899, 4.087, 12.469], [1.078, 0.036, 7.504], [4.611, 9.432, 7.611], [5.838, 8.989, 8.566], [5.655, 7.423, 8.954], [9.644, 2.464, 18.385], [2.069, 2.694, 14.076], [1.791, 4.185, 24.467], [1.587, 2.479, 19.467], [3.058, 2.646, 16.923], [4.23, 0.676, 24.517], [10.162, 9.87, 16.468], [6.461, 0.408, 18.618], [1.826, 2.438, 22.511], [5.413, 0.347, 20.874], [1.79, 0.685, 24.464], [7.043, 7.679, 24.468], [0.258, 0.664, 20.942], [5.668, 4.179, 22.994], [0.419, 4.182, 22.992], [8.336, 5.928, 24.092], [0.408, 4.226, 20.93], [1.066, 2.13, 17.482], [5.837, 8.205, 20.763], [1.352, 7.128, 17.827], [1.736, 5.988, 19.56], [4.233, 4.178, 24.518], [5.667, 0.677, 22.995], [9.48, 0.681, 24.52], [0.586, 6.449, 15.844], [1.828, 9.43, 22.51], [5.863, 1.993, 16.653], [9.483, 4.18, 24.518], [8.349, 0.568, 17.04], [7.763, 8.738, 18.785], [9.799, 2.433, 22.702], [0.558, 0.225, 18.194], [10.286, 8.402, 18.014], [8.334, 9.428, 24.093], [9.804, 9.433, 22.704], [4.551, 2.428, 22.704], [7.038, 9.785, 20.411], [10.156, 5.959, 18.329], [7.078, 5.93, 22.509], [9.802, 5.93, 22.698], [10.532, 7.748, 20.768], [8.525, 7.108, 17.595], [3.221, 7.596, 21.241], [3.172, 2.222, 20.646], [8.333, 2.43, 24.095], [4.552, 9.427, 22.702], [7.079, 9.424, 22.511], [7.042, 4.182, 24.465], [1.792, 7.679, 24.461], [6.71, 9.438, 17.198], [1.829, 5.927, 22.506], [4.076, 9.075, 20.169], [10.218, 4.442, 14.162], [4.553, 5.928, 22.702], [0.417, 0.683, 22.994], [7.856, 6.076, 19.379], [2.792, 0.189, 20.302], [3.277, 4.249, 21.034], [2.156, 7.411, 14.639], [10.09, 2.44, 20.321], [9.484, 7.678, 24.514], [4.344, 6.188, 19.454], [0.42, 7.679, 22.99], [5.671, 7.677, 22.995], [3.084, 5.927, 24.09], [3.082, 2.429, 24.093], [4.232, 7.677, 24.518], [9.933, 5.859, 20.302], [3.084, 9.426, 24.092], [7.076, 2.428, 22.512], [7.04, 0.678, 24.465], [4.745, 6.779, 17.605], [8.59, 5.441, 16.283], [10.148, 5.011, 15.784], [5.339, 10.355, 15.282], [9.607, 0.168, 14.113], [0.72, 1.084, 15.82], [1.196, 0.616, 13.808], [3.024, 6.963, 16.649], [4.921, 8.788, 18.222], [3.352, 3.716, 14.064], [8.354, 1.061, 20.043], [1.131, 1.315, 11.991], [0.898, 9.576, 19.853], [5.911, 4.27, 20.805], [6.526, 7.279, 16.924], [8.586, 3.982, 20.652], [5.074, 10.055, 12.646], [7.195, 4.447, 19.803], [4.45, 2.566, 19.114], [4.606, 3.013, 17.493], [0.486, 3.88, 16.684], [2.346, 8.511, 18.934], [3.97, 8.192, 14.344], [3.096, 5.937, 20.64], [4.901, 4.67, 17.274], [2.87, 5.267, 14.596], [8.462, 8.682, 16.225], [7.854, 1.56, 18.403]]}, "run_times": ["melt and quench of 2 cells with the learned potential PET-MAD, 64 runs (171 atoms): 2,370 to 6,006 s each on 4 vCPUs (AMD EPYC, Intel Xeon).", "r²SCAN relaxation, 128 runs (171 atoms): 114 to 1,258 s each on 16 vCPUs (AMD EPYC, Intel Xeon).", "HSE06 single point, 3 runs (171 atoms): 1,173 to 1,382 s each on 16 vCPUs (Intel Xeon)."]}